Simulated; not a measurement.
{"formula": "Sr3O2F", "space_group": "Cmcm", "property": "plasma frequency and Fermi velocity", "method": {"name": "r²SCAN", "program": "The DFT code and BoltzTraP2 26.3.1", "known_error": "In our tests on 28 metals, its plasma frequencies missed the measured ones by 13% in the median and were mostly too high, most of all in the magnets Fe and FeSn, at 1.7 and 2.6 times the measured."}, "notes": ["BoltzTraP2 interpolated the bands from 6482 irreducible k-points. The sums over the Fermi surface are at 300 K, without spin–orbit coupling. The plasma frequency is Drude's, unscreened. All electrons are taken to have one mean free path λ, which isn't calculated. Correlations that make electrons heavier are left out."], "caution": "The crystal's structure or ground state is in some doubt; see the notes after the results.", "values": {"plasma_frequency_eV": 1.81, "rms_fermi_velocity_1e5_m_per_s": 4.7, "resistivity_times_mean_free_path_1e-16_ohm_m2": 73.1, "lowest_plasma_frequency_eV": 1.0, "highest_plasma_frequency_eV": 2.78, "resistivity_times_mean_free_path_along_best_axis_1e-16_ohm_m2": 33.9, "resistivity_times_mean_free_path_along_worst_axis_1e-16_ohm_m2": 188}, "structure": {"cell": {"a": 13.812, "b": 7.846, "c": 5.056}, "sites": [["Sr", "4c", 0, 0.223, 0.25], ["Sr", "8g", 0.1843, 0.8428, 0.25], ["O", "8g", 0.1731, 0.1546, 0.25], ["F", "4c", 0, 0.8822, 0.25]], "relaxed_in": "r²SCAN", "starting_structure": "a calculated one from the Alexandria database"}, "ground_state": {"method": "r²SCAN", "program": "dft", "energy_above_hull_meV_per_atom": 100, "magnetic_order": "none"}, "notes_on_the_results": {"notes": ["The plasma frequency is 2.78 eV along c, 1.07 along a and 1.00 along b, with a root mean square of 1.81. On their own k-mesh, these sums have 0.13 states per eV and atom at the Fermi level.", "The resistivity times λ is 33.9 × 10⁻¹⁶ Ω m² along c, 162 along a and 188 along b, with a harmonic mean of 73.1.", "The remaining notes are on the crystal's structure and ground state.", "The ground state's bands, in r²SCAN, touch or overlap only slightly, and that functional can close a real gap."]}, "run_times": {"this_property": ["r²SCAN single point with band energies, 13 runs (12 atoms, 150 k-points): from 12 s (bands at 60 k-points) to 97 s (bands at 2,282 k-points) on 16 vCPUs (Intel Xeon), summing to 8.4 min.", "BoltzTraP2, band interpolation and Boltzmann transport, 5 runs (12 atoms, 2 bands): from 1 s (60 irreducible k-points) to 21 s (2,282 irreducible k-points) on 4 vCPUs (AMD EPYC), summing to 31 s.", "BoltzTraP2, band interpolation and Boltzmann transport (12 atoms, 2 bands, 6,482 irreducible k-points): 1.9 min on 32 vCPUs (AMD EPYC).", "Together these used 3.3 vCPU-hours."]}}